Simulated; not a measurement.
{"material": "amorphous SiO₂/largely crystalline HfO₂ with an oxide layer of 75% Ce and 25% Tc", "family": "dipole layers between amorphous silica and largely crystalline hafnia", "design": {"dopant": "Ce", "codopant": "Tc", "share": 25}, "added_cations_1e14_per_cm2": {"Ce": 5.44, "Tc": 1.81}, "method": "Learned potentials made this structure. NEP89 quenched the two films, and PET-MAD relaxed them, and then, with every mass set to 25 u, melted the middle of the stack at 5000 K, held it at 3200 K for 4.5 ps, cooled it to 1400 K in 9 ps and then to 100 K, and relaxed it. r²SCAN at 500 eV (PAW, Γ point, dipole correction) then relaxed it for up to 12 steps, towards 0.12 eV/Å. Atoms tagged 0 stayed where the potentials put them, and those tagged 2 moved as one body. The undoped stacks' and crystalline oxides' values were calculated beforehand in the DFT code, with the same PAW files. A threshold shift is the vacuum step of a blank, which is the same stack with a layer of HfO₂, less this stack's. In trials with Tc alone, no chain of bonds joined the silica to the hafnia in 8 of 11 cells. The shift of such a cell is that of two separate faces with the oxide between them, and not of a bonded gate stack.", "check_against_measurements": "This method missed its check: for six elements, differences between mean shifts were 0.32 V off, where 0.25 was allowed and predicting no change gives 0.44. That supports a large change's direction, and not its size. The other quantities are unchecked. No measured shift was compared for Ce. No measured shift was compared for Tc.", "limits": "There is no silicon channel, gate metal or fixed charge, and the layer was put at the interface by hand. The potentials have no explicit long-range electrostatics. PET-MAD's energies favour large dipoles more than r²SCAN's do, so it probably exaggerates differences between layers. The slab's free faces can set its gap. The melt's height is fixed by an assumed volume for each oxide, which the added thickness mostly repeats.", "note": "This is one small glass. Its step scatters from glass to glass by 0.6 to 1.2 V, depending on the layer, so only the mean of many is a prediction. A state's shares are as the DFT code divides it among the atoms, and another division would give other shares.", "zero_of_the_shifts": "The blank only adds HfO₂ to HfO₂, which should shift nothing, yet its vacuum step lies 0.26 ± 0.05 V from that of the stack with no layer, for an unknown cause. So the zero of these shifts is unsure by about that much, and those from the blank were mostly more negative than the measured ones.", "threshold_shift_of_all_cells_V": {"mean": -0.52, "standard_error": 0.061, "cells": 114, "mean_from_the_stack_with_no_layer": -0.253}, "r2SCAN": {"vacuum_step_hafnia_less_silica_eV": -1.109, "slab_gap_eV": 1.18, "highest_filled_state_shares": {"O": 0.89, "Si": 0.0, "Hf": 0.02, "Ce": 0.08, "Tc": 0.02}, "lowest_empty_state_shares": {"O": 0.07, "Si": 0.0, "Hf": 0.0, "Ce": 0.88, "Tc": 0.04}, "threshold_shift_V": 0.158, "largest_force_left_eV_per_angstrom": 0.075, "dopants": {"Ce": {"effective_coordination_number": 4.91, "oxygen_bond_angstrom": 2.215, "share_of_its_oxygens_on_Si": 0.21, "share_of_its_oxygens_on_Hf": 0.48}, "Tc": {"effective_coordination_number": 4.38, "oxygen_bond_angstrom": 1.761, "share_of_its_oxygens_on_Si": 0.11, "share_of_its_oxygens_on_Hf": 0.11}}, "Si_O_Si_bridges": 45, "oxygens_on_one_Si": 6, "O_O_bonds": 0}, "structure_from_the_learned_potentials": {"cell_angstrom": [10.5, 10.5, 30.0], "elements": "O O O O Si O O Si O O O Si O O Si O O Si O O O O O O O O O O Si O Si O Si O O Si O Si O O O O Si O Si O O Si O O Si Si Si O O Si O O O O O Si Si O Si Si O Si Si Si O O O O O O O O O O Hf Hf Hf Hf Hf O Hf O O Hf Hf O O O O O O O O Hf O O O Hf Hf O Hf O O Hf Hf O Hf O O Hf O O O O O O Hf O O Hf Hf Hf O O Hf Hf Hf O Hf O O O O O O O O O Ce Ce O O O O O O O O O O O O O O O O O O Tc Ce Tc O Ce Ce Ce", "tags": "010000101011000010001100101101100111011101101010101010001111111000110110212121212221211122121222221122121221111222212111122112112111222211111221111111111111111111111111111", "positions_angstrom": [[1.927, 1.31, 7.573], [8.684, 8.045, 12.73], [3.949, 4.829, 5.802], [0.362, 1.265, 5.452], [1.901, 1.433, 5.94], [4.692, 8.739, 5.318], [7.38, 5.956, 12.04], [2.369, 4.428, 5.932], [9.788, 1.627, 11.109], [0.579, 6.617, 7.376], [2.317, 6.023, 10.328], [5.826, 5.469, 11.789], [9.398, 4.539, 7.153], [5.057, 4.369, 8.003], [8.849, 8.543, 5.998], [2.846, 0.21, 5.426], [0.249, 9.617, 11.642], [0.757, 1.27, 8.69], [10.086, 7.746, 5.277], [2.122, 8.178, 5.797], [8.545, 0.173, 12.724], [10.266, 6.383, 11.667], [7.41, 8.107, 5.365], [7.438, 3.297, 8.378], [5.227, 2.29, 9.619], [5.612, 6.641, 6.612], [4.448, 7.796, 9.238], [2.507, 8.453, 10.897], [5.364, 5.053, 6.572], [0.833, 4.023, 11.668], [2.892, 0.937, 12.981], [6.166, 9.104, 7.436], [8.04, 3.655, 6.901], [3.956, 1.026, 11.717], [0.024, 5.11, 9.46], [9.141, 8.411, 9.176], [9.86, 1.13, 7.885], [9.399, 0.071, 11.336], [2.684, 9.889, 13.467], [1.048, 2.525, 9.647], [2.357, 2.89, 5.379], [8.813, 9.864, 9.961], [8.64, 6.875, 11.63], [6.804, 4.389, 6.091], [0.707, 2.465, 11.241], [1.598, 4.3, 7.388], [4.779, 7.289, 15.097], [5.981, 8.136, 6.128], [6.508, 1.086, 11.58], [1.528, 5.65, 5.177], [5.175, 1.067, 10.672], [9.491, 1.085, 6.298], [5.984, 3.635, 9.129], [8.904, 10.156, 5.846], [3.611, 9.394, 7.624], [0.962, 7.053, 5.859], [7.611, 5.282, 18.91], [0.242, 8.177, 9.431], [8.355, 7.318, 10.07], [1.301, 0.003, 9.524], [6.039, 4.572, 10.435], [6.998, 0.812, 13.094], [3.537, 7.163, 10.437], [8.875, 8.168, 7.572], [4.966, 9.235, 8.515], [0.256, 5.11, 7.891], [4.705, 6.657, 11.435], [0.842, 5.423, 10.828], [3.306, 9.262, 6.025], [1.153, 9.154, 10.32], [5.217, 10.266, 9.695], [8.444, 2.309, 6.078], [2.556, 6.5, 24.76], [6.336, 2.49, 20.3], [2.552, 1.251, 24.763], [2.391, 8.353, 17.547], [6.053, 8.94, 24.819], [1.141, 8.4, 19.95], [4.301, 1.29, 22.809], [9.259, 7.68, 20.314], [9.554, 5.129, 23.289], [4.304, 2.543, 24.393], [0.805, 7.792, 24.391], [2.582, 2.247, 16.186], [7.802, 7.793, 24.391], [2.594, 0.234, 21.083], [0.596, 6.584, 20.643], [2.374, 2.822, 20.804], [7.803, 1.293, 22.808], [0.804, 2.542, 24.392], [0.762, 1.526, 20.712], [2.554, 8.94, 24.823], [9.655, 0.037, 21.21], [0.805, 4.014, 23.003], [0.8, 1.291, 22.807], [2.554, 3.692, 24.821], [9.552, 6.497, 24.761], [7.801, 6.542, 22.806], [9.523, 5.349, 21.232], [2.59, 9.704, 19.006], [6.052, 6.499, 24.761], [9.554, 3.688, 24.814], [4.285, 5.44, 19.085], [2.556, 10.379, 23.294], [9.788, 9.362, 19.345], [6.053, 1.25, 24.763], [6.054, 5.129, 23.29], [10.336, 8.286, 14.928], [2.913, 0.378, 16.958], [7.783, 6.326, 20.657], [4.306, 1.552, 20.664], [7.803, 9.266, 23.003], [6.054, 10.379, 23.293], [9.554, 8.937, 24.814], [6.054, 3.691, 24.818], [7.931, 1.293, 20.679], [4.302, 6.54, 22.804], [6.044, 2.565, 16.422], [7.09, 2.105, 14.009], [5.307, 9.186, 17.396], [6.029, 5.262, 21.175], [4.303, 4.013, 23.004], [4.303, 7.791, 24.391], [9.53, 2.433, 20.305], [0.72, 2.653, 15.74], [7.804, 2.543, 24.392], [0.82, 7.533, 16.61], [4.484, 6.635, 20.696], [4.304, 9.264, 23.004], [0.795, 0.326, 19.082], [2.607, 4.264, 19.392], [5.878, 9.339, 19.403], [9.555, 10.378, 23.291], [0.808, 9.265, 23.004], [2.554, 5.128, 23.291], [7.803, 4.015, 23.002], [5.985, 0.114, 21.172], [3.258, 1.758, 14.312], [9.026, 6.079, 16.81], [8.592, 3.676, 15.34], [7.836, 10.29, 19.287], [9.554, 1.246, 24.764], [0.803, 6.54, 22.806], [0.889, 5.414, 19.058], [4.006, 9.186, 15.849], [8.373, 9.103, 14.581], [1.698, 3.08, 18.033], [6.427, 10.045, 13.939], [8.344, 0.694, 15.782], [6.276, 7.766, 20.689], [6.173, 5.465, 16.753], [2.31, 7.731, 15.17], [8.284, 2.631, 17.611], [0.99, 5.579, 16.301], [4.166, 2.877, 19.035], [5.215, 4.803, 13.107], [2.262, 6.247, 13.056], [7.16, 7.656, 15.748], [9.902, 8.627, 17.549], [4.387, 0.275, 19.188], [7.198, 7.748, 18.384], [3.986, 8.366, 19.856], [3.55, 4.023, 16.037], [1.568, 1.59, 12.267], [7.416, 6.61, 17.108], [3.776, 5.564, 14.643], [7.695, 2.326, 15.93], [2.552, 5.669, 21.1], [10.419, 3.991, 17.125], [5.996, 3.857, 18.628], [1.381, 8.018, 13.297]]}, "structure_after_r2SCAN": {"cell_angstrom": [10.5, 10.5, 30.0], "elements": "O O O O Si O O Si O O O Si O O Si O O Si O O O O O O O O O O Si O Si O Si O O Si O Si O O O O Si O Si O O Si O O Si Si Si O O Si O O O O O Si Si O Si Si O Si Si Si O O O O O O O O O O Hf Hf Hf Hf Hf O Hf O O Hf Hf O O O O O O O O Hf O O O Hf Hf O Hf O O Hf Hf O Hf O O Hf O O O O O O Hf O O Hf Hf Hf O O Hf Hf Hf O Hf O O O O O O O O O Ce Ce O O O O O O O O O O O O O O O O O O Tc Ce Tc O Ce Ce Ce", "tags": "010000101011000010001100101101100111011101101010101010001111111000110110212121212221211122121222221122121221111222212111122112112111222211111221111111111111111111111111111", "positions_angstrom": [[1.927, 1.31, 7.573], [8.754, 8.043, 12.643], [3.949, 4.829, 5.802], [0.362, 1.265, 5.452], [1.901, 1.433, 5.94], [4.692, 8.739, 5.318], [7.403, 5.942, 12.04], [2.369, 4.428, 5.932], [9.813, 1.584, 11.146], [0.579, 6.617, 7.376], [2.353, 5.975, 10.262], [5.844, 5.467, 11.763], [9.398, 4.539, 7.153], [5.057, 4.369, 8.003], [8.849, 8.543, 5.998], [2.846, 0.21, 5.426], [0.286, 9.588, 11.616], [0.757, 1.27, 8.69], [10.086, 7.746, 5.277], [2.122, 8.178, 5.797], [8.558, 0.089, 12.706], [10.289, 6.336, 11.634], [7.41, 8.107, 5.365], [7.438, 3.297, 8.378], [5.29, 2.282, 9.63], [5.612, 6.641, 6.612], [4.478, 7.777, 9.204], [2.519, 8.406, 10.809], [5.364, 5.053, 6.572], [0.85, 3.987, 11.678], [2.944, 0.832, 12.875], [6.166, 9.104, 7.436], [8.04, 3.655, 6.901], [3.871, 0.972, 11.53], [0.053, 5.067, 9.462], [9.139, 8.388, 9.17], [9.86, 1.13, 7.885], [9.426, 0.021, 11.332], [2.705, 9.779, 13.26], [1.076, 2.485, 9.685], [2.357, 2.89, 5.379], [8.815, 9.835, 9.96], [8.671, 6.832, 11.594], [6.804, 4.389, 6.091], [0.733, 2.425, 11.277], [1.598, 4.3, 7.388], [5.008, 7.118, 15.1], [5.981, 8.136, 6.128], [6.436, 1.027, 11.682], [1.528, 5.65, 5.177], [5.198, 1.042, 10.65], [9.491, 1.085, 6.298], [5.998, 3.64, 9.121], [8.904, 10.156, 5.846], [3.611, 9.394, 7.624], [0.962, 7.053, 5.859], [8.075, 5.202, 18.695], [0.236, 8.146, 9.423], [8.363, 7.27, 10.038], [1.294, -0.026, 9.482], [6.067, 4.596, 10.402], [7.038, 0.702, 13.139], [3.563, 7.126, 10.387], [8.875, 8.168, 7.572], [4.966, 9.235, 8.515], [0.256, 5.11, 7.891], [4.732, 6.666, 11.41], [0.891, 5.376, 10.825], [3.306, 9.262, 6.025], [1.165, 9.13, 10.277], [5.296, 10.248, 9.678], [8.444, 2.309, 6.078], [2.969, 6.363, 24.551], [6.74, 2.351, 20.138], [2.965, 1.114, 24.554], [2.764, 8.156, 17.379], [6.466, 8.803, 24.609], [1.536, 8.292, 19.785], [4.714, 1.153, 22.599], [9.656, 7.523, 20.044], [9.967, 4.992, 23.079], [4.717, 2.406, 24.183], [1.218, 7.655, 24.181], [2.993, 2.064, 16.081], [8.216, 7.656, 24.181], [3.007, 0.106, 20.875], [1.012, 6.466, 20.425], [2.738, 2.72, 20.609], [8.216, 1.156, 22.598], [1.217, 2.405, 24.182], [1.164, 1.406, 20.514], [2.967, 8.803, 24.613], [10.048, -0.104, 21.006], [1.218, 3.877, 22.793], [1.213, 1.154, 22.597], [2.967, 3.554, 24.611], [9.965, 6.36, 24.551], [8.214, 6.405, 22.596], [9.965, 5.211, 21.018], [2.978, 9.568, 18.791], [6.465, 6.362, 24.551], [9.967, 3.551, 24.604], [4.676, 5.343, 18.872], [2.969, 10.242, 23.084], [10.194, 9.251, 19.159], [6.466, 1.113, 24.554], [6.466, 4.992, 23.08], [10.47, 8.052, 14.826], [3.274, 0.189, 16.838], [8.228, 6.178, 20.476], [4.714, 1.392, 20.47], [8.216, 9.128, 22.793], [6.467, 10.242, 23.083], [9.967, 8.8, 24.604], [6.467, 3.554, 24.608], [8.336, 1.146, 20.484], [4.714, 6.403, 22.594], [6.485, 2.356, 16.546], [7.233, 1.973, 14.075], [5.802, 9.164, 17.114], [6.438, 5.124, 20.935], [4.716, 3.876, 22.794], [4.716, 7.654, 24.181], [9.923, 2.31, 20.176], [1.155, 2.498, 15.525], [8.217, 2.406, 24.182], [1.161, 7.352, 16.47], [4.904, 6.54, 20.476], [4.717, 9.126, 22.794], [1.196, 0.21, 18.889], [2.997, 4.15, 19.194], [6.288, 9.24, 19.11], [9.968, 10.241, 23.081], [1.22, 9.128, 22.795], [2.967, 4.991, 23.081], [8.216, 3.878, 22.792], [6.393, -0.039, 20.954], [3.55, 1.514, 14.198], [9.633, 5.955, 16.754], [8.931, 3.528, 15.21], [8.245, 10.162, 19.068], [9.967, 1.109, 24.554], [1.216, 6.402, 22.597], [1.338, 5.368, 18.784], [4.347, 9.046, 15.616], [8.54, 8.975, 14.567], [2.067, 2.921, 17.87], [6.502, 9.921, 13.995], [8.721, 0.534, 15.638], [6.729, 7.6, 20.31], [6.665, 5.139, 16.61], [2.527, 7.691, 14.975], [8.864, 2.44, 17.469], [1.561, 5.416, 15.999], [4.561, 2.774, 18.9], [5.212, 4.76, 13.043], [2.294, 6.108, 12.92], [7.739, 7.059, 15.288], [10.316, 8.553, 17.367], [4.79, 0.159, 18.97], [7.54, 7.627, 17.89], [4.414, 8.251, 19.619], [3.964, 3.807, 15.943], [1.591, 1.589, 12.341], [7.91, 6.315, 16.862], [3.787, 5.452, 14.608], [8.08, 2.171, 15.873], [2.963, 5.54, 20.88], [10.851, 3.852, 16.864], [6.37, 3.796, 18.554], [1.453, 7.906, 13.168]]}, "run_times": ["melt and quench of 2 cells with the learned potential PET-MAD, 64 runs (171 atoms): 2,659 to 7,281 s each on 4 vCPUs (AMD EPYC, Intel Xeon).", "r²SCAN relaxation, 127 runs (171 atoms): 703 to 15,956 s each on 16 vCPUs (AMD EPYC, Intel Xeon).", "HSE06 single point, 4 runs (171 atoms): 905 to 3,491 s each on 16 vCPUs (AMD EPYC, Intel Xeon).", "r²SCAN relaxation, with no result as it passed its time limit: 21,604 s on 16 vCPUs (AMD EPYC)."]}